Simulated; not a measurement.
{"material": "amorphous Mg₀.₆Ta₀.₄O₁.₆ on GaN", "family": "amorphous insulators on GaN and silicon carbide", "design": {"channel": "GaN", "host": "Mg", "guest": "Ta", "share": 0.4, "nitrogen": 0}, "what": "one cell of amorphous Mg₀.₆Ta₀.₄O₁.₆", "formula": "Mg27Ta18O72", "method": "Quenched from the melt with the learned potential PET-MAD, which also gave the vibrations, and relaxed with its cell in r²SCAN (our DFT code). The gap with vibrations is from one snapshot, so its difference from the gap at rest is noisy. A gap is at Γ. It passes over one filled level for every 20 anions, and up to as many empty ones that are spread over fewer than ten atoms. The optical permittivity is from r²SCAN in VASP.", "check_against_measurements": {"summary": "Barriers for holes were compared with 18 photoemission values from three groups, mostly of simple oxides on GaN. A change of insulator within one group's values was 0.63 eV off, against 1.03 eV for predicting no change, but among the metal oxides alone it was hardly better than predicting no change. Barriers for electrons failed the same check (1.6 eV off, no better than no change), and oxynitrides, the interface's own dipole and the other properties are unchecked.", "properties": {"barrier for holes": {"bar": "missed, with an error in a change of 0.63 eV, where 0.5 was allowed and predicting no change gives 1.03", "least_change_taken_as_resolved": "0.65 eV"}}, "failed": {"barrier for electrons": "an error in a change of 1.63 eV, against a bar of 0.50 and 1.60 for predicting no change"}}, "known_limit": "Against 12 measured cases on GaN and SiC, ten of this method's conduction edges were within about 0.8 eV, as often high as low. MgO's was about 3 eV too low, and that of an oxide of Al and Ti 1.5 eV too high. So a change in the barrier for electrons between insulators was no better than predicting none.", "caveats": ["By our own rule, a cell is partly crystallised if its cations' strongest Bragg peak is over half a perfect crystal's. Glassy ones have 0.15 to 0.4 of it, and some lie between.", "The hybrid's gaps of these glasses can miss those of real films by about 2 eV either way. Silica's is 9.9 eV against a measured 8.9 (Afanas'ev and Stesmans, 2000), and MgO's barriers on GaN are 2.3 eV for holes and 0.1 for electrons, against a measured 1.2 and 2.8 (Supardan and colleagues, 2019)."], "quench_ps": 14.1, "partly_crystallised": false, "density_g_cm3": 5.787, "optical_permittivity_zz": 3.4, "gap_ev": {"r2scan": 4.437, "hse06": 5.553, "dielectric_dependent_pbe0": 6.746, "dielectric_dependent_pbe0_with_vibrations": 6.589}, "cations": {"Mg": {"anions_around": 5.148, "median_bond_angstrom": 2.047}, "Ta": {"anions_around": 5.556, "median_bond_angstrom": 1.945}}, "largest_force_left_ev_angstrom": 0.039, "structure_from_learned_potential": {"lattice_angstrom": [[11.343, 0.0, 0.0], [0.0, 11.343, 0.0], [0.0, 0.0, 11.343]], "sites_fractional": [["O", 0.7493, 0.5114, 0.71], ["O", 0.1301, 0.54, 0.6804], ["O", 0.5589, 0.2148, 0.9969], ["O", 0.3747, 0.7833, 0.2922], ["Mg", 0.2416, 0.7714, 0.0382], ["O", 0.8839, 0.6312, 0.5385], ["O", 0.7319, 0.3654, 0.8819], ["Mg", 0.861, 0.4611, 0.9864], ["Ta", 0.0126, 0.6891, 0.1317], ["Mg", 0.1159, 0.8837, 0.5344], ["O", 0.5609, 0.6255, 0.5282], ["Mg", 0.7298, 0.6669, 0.0915], ["Mg", 0.6623, 0.4751, 0.5588], ["O", 0.5425, 0.3538, 0.483], ["Mg", 0.8931, 0.0545, 0.4859], ["O", 0.3478, 0.3162, 0.8147], ["Mg", 0.4052, 0.5635, 0.521], ["Ta", 0.4145, 0.3177, 0.6642], ["Mg", 0.8198, 0.1373, 0.2293], ["Mg", 0.9253, 0.8682, 0.3125], ["O", 0.9427, 0.1708, 0.3641], ["O", 0.9483, 0.4351, 0.8406], ["O", 0.9328, 0.4226, 0.3531], ["O", 0.6068, 0.0539, 0.8487], ["Mg", 0.9961, 0.5016, 0.5114], ["Ta", 0.1819, 0.4724, 0.0582], ["O", 0.5682, 0.4189, 0.2346], ["O", 0.7548, 0.3227, 0.59], ["O", 0.9027, 0.2953, 0.1698], ["O", 0.1157, 0.2389, 0.7648], ["O", 0.5116, 0.921, 0.5169], ["Mg", 0.9941, 0.1022, 0.786], ["O", 0.2785, 0.9545, 0.5931], ["Ta", 0.2149, 0.6578, 0.3365], ["Ta", 0.84, 0.9553, 0.0283], ["O", 0.9197, 0.9781, 0.8883], ["Ta", 0.4781, 0.0765, 0.9544], ["Mg", 0.5322, 0.738, 0.6586], ["O", 0.3509, 0.5562, 0.3499], ["O", 0.5363, 0.4808, 0.9745], ["O", 0.1344, 0.5428, 0.4144], ["O", 0.7667, 0.0973, 0.06], ["O", 0.4549, 0.8769, 0.7513], ["O", 0.9377, 0.8816, 0.5236], ["O", 0.2301, 0.9101, 0.1437], ["Mg", 0.5957, 0.9777, 0.6886], ["Ta", 0.4848, 0.8129, 0.1778], ["O", 0.4808, 0.9287, 0.0373], ["O", 0.1423, 0.9988, 0.8186], ["O", 0.8999, 0.7695, 0.7509], ["O", 0.72, 0.0447, 0.5554], ["O", 0.7215, 0.8084, 0.4448], ["Ta", 0.7768, 0.4135, 0.2727], ["Mg", 0.438, 0.3389, 0.9703], ["Ta", 0.8428, 0.3576, 0.7321], ["O", 0.3418, 0.4303, 0.0887], ["Ta", 0.0234, 0.2896, 0.2866], ["O", 0.7975, 0.9984, 0.3379], ["O", 0.9424, 0.9501, 0.1531], ["O", 0.3436, 0.175, 0.0252], ["O", 0.3596, 0.6524, 0.6693], ["Mg", 0.6469, 0.2027, 0.5481], ["Mg", 0.3938, 0.0891, 0.5149], ["O", 0.1279, 0.2979, 0.4345], ["Mg", 0.4625, 0.7785, 0.9014], ["O", 0.5333, 0.4265, 0.7172], ["O", 0.0773, 0.9575, 0.3697], ["O", 0.3692, 0.2806, 0.3062], ["O", 0.7074, 0.2576, 0.2951], ["O", 0.1968, 0.6368, 0.1517], ["O", 0.1553, 0.3911, 0.2132], ["O", 0.5927, 0.6848, 0.2063], ["O", 0.1453, 0.7964, 0.7036], ["O", 0.7738, 0.4988, 0.1359], ["Mg", 0.4798, 0.536, 0.1351], ["Mg", 0.6452, 0.6641, 0.383], ["Mg", 0.1099, 0.4121, 0.8078], ["Ta", 0.634, 0.5125, 0.8442], ["O", 0.5775, 0.9231, 0.2642], ["O", 0.2772, 0.2013, 0.5946], ["Mg", 0.2357, 0.1908, 0.8834], ["Ta", 0.2203, 0.651, 0.7524], ["O", 0.2057, 0.5628, 0.9048], ["Mg", 0.03, 0.8499, 0.8376], ["O", 0.1526, 0.3365, 0.9745], ["Mg", 0.2607, 0.4033, 0.3914], ["O", 0.5553, 0.1268, 0.4016], ["O", 0.2264, 0.7636, 0.4624], ["O", 0.0605, 0.7409, 0.2859], ["Mg", 0.7454, 0.7497, 0.8389], ["Ta", 0.5321, 0.2909, 0.3335], ["O", 0.417, 0.7087, 0.0582], ["Mg", 0.362, 0.8687, 0.4473], ["O", 0.025, 0.0937, 0.5988], ["O", 0.9881, 0.356, 0.6179], ["Ta", 0.2855, 0.928, 0.7571], ["O", 0.7575, 0.5993, 0.9321], ["O", 0.3292, 0.4166, 0.5605], ["O", 0.0082, 0.5319, 0.074], ["O", 0.0571, 0.7746, 0.9985], ["Ta", 0.1891, 0.0103, 0.2646], ["O", 0.2859, 0.7907, 0.8713], ["O", 0.7229, 0.5118, 0.3904], ["O", 0.8622, 0.726, 0.1823], ["Mg", 0.7143, 0.1908, 0.9128], ["O", 0.5722, 0.6714, 0.8203], ["Ta", 0.6487, 0.9636, 0.4156], ["Mg", 0.2785, 0.2629, 0.1593], ["O", 0.143, 0.1628, 0.2133], ["O", 0.3177, 0.0215, 0.3651], ["O", 0.8486, 0.1987, 0.7883], ["Ta", 0.8356, 0.7729, 0.5961], ["O", 0.7336, 0.8287, 0.9995], ["O", 0.6893, 0.8193, 0.6815], ["O", 0.3581, 0.0659, 0.8317], ["O", 0.5005, 0.172, 0.6375], ["Ta", 0.1109, 0.2327, 0.5928]]}, "structure_after_r2scan": {"lattice_angstrom": [[11.417, 0.245, -0.064], [0.245, 11.465, 0.012], [-0.064, 0.012, 11.11]], "sites_fractional": [["O", 0.7456, 0.5066, 0.7112], ["O", 0.126, 0.5419, 0.678], ["O", 0.5599, 0.2085, 0.9965], ["O", 0.3801, 0.7796, 0.3046], ["Mg", 0.2402, 0.7651, 0.037], ["O", 0.8844, 0.6342, 0.538], ["O", 0.7323, 0.3621, 0.8872], ["Mg", 0.864, 0.4544, 0.9981], ["Ta", 0.0129, 0.6919, 0.131], ["Mg", 0.1135, 0.8845, 0.5362], ["O", 0.5544, 0.6248, 0.5282], ["Mg", 0.7319, 0.6753, 0.0943], ["Mg", 0.6569, 0.4712, 0.5613], ["O", 0.5414, 0.3563, 0.4834], ["Mg", 0.8901, 0.0577, 0.4863], ["O", 0.3502, 0.3161, 0.8165], ["Mg", 0.4039, 0.56, 0.5203], ["Ta", 0.4164, 0.3201, 0.6638], ["Mg", 0.8219, 0.1411, 0.2254], ["Mg", 0.9341, 0.8759, 0.3139], ["O", 0.9461, 0.1695, 0.3591], ["O", 0.9458, 0.4307, 0.8455], ["O", 0.9304, 0.4195, 0.3554], ["O", 0.6068, 0.0512, 0.8424], ["Mg", 0.9998, 0.5027, 0.515], ["Ta", 0.1822, 0.4729, 0.058], ["O", 0.5712, 0.4233, 0.2346], ["O", 0.7556, 0.3166, 0.5899], ["O", 0.9011, 0.3008, 0.1615], ["O", 0.1168, 0.2357, 0.7659], ["O", 0.5087, 0.9365, 0.5136], ["Mg", 0.9985, 0.1032, 0.7907], ["O", 0.2721, 0.9546, 0.593], ["Ta", 0.2147, 0.6587, 0.3406], ["Ta", 0.8482, 0.9501, 0.0301], ["O", 0.921, 0.9805, 0.8877], ["Ta", 0.4808, 0.073, 0.9506], ["Mg", 0.5304, 0.7303, 0.6633], ["O", 0.3491, 0.5519, 0.3461], ["O", 0.5332, 0.4775, 0.978], ["O", 0.1326, 0.5457, 0.4136], ["O", 0.7698, 0.0912, 0.0591], ["O", 0.4535, 0.8728, 0.7499], ["O", 0.935, 0.8815, 0.5145], ["O", 0.244, 0.9032, 0.143], ["Mg", 0.5927, 0.9698, 0.6836], ["Ta", 0.4771, 0.8148, 0.1805], ["O", 0.4806, 0.9229, 0.0296], ["O", 0.1422, 0.9962, 0.8235], ["O", 0.899, 0.7738, 0.7497], ["O", 0.7202, 0.0394, 0.5564], ["O", 0.7161, 0.81, 0.4399], ["Ta", 0.7734, 0.4167, 0.2775], ["Mg", 0.4407, 0.3367, 0.9744], ["Ta", 0.8428, 0.355, 0.7346], ["O", 0.3412, 0.4288, 0.0919], ["Ta", 0.0223, 0.2889, 0.2823], ["O", 0.7951, 0.0024, 0.3333], ["O", 0.9582, 0.9565, 0.1542], ["O", 0.3486, 0.1745, 0.0275], ["O", 0.357, 0.6451, 0.6726], ["Mg", 0.649, 0.1995, 0.5509], ["Mg", 0.3977, 0.0944, 0.5069], ["O", 0.126, 0.2988, 0.433], ["Mg", 0.4606, 0.7777, 0.9047], ["O", 0.5323, 0.4257, 0.7189], ["O", 0.0856, 0.9577, 0.3709], ["O", 0.3721, 0.2825, 0.3066], ["O", 0.7109, 0.2612, 0.2963], ["O", 0.1959, 0.6358, 0.1522], ["O", 0.1539, 0.3881, 0.2138], ["O", 0.5944, 0.6931, 0.2083], ["O", 0.141, 0.7967, 0.7011], ["O", 0.7768, 0.5105, 0.1456], ["Mg", 0.472, 0.5389, 0.1376], ["Mg", 0.6413, 0.6658, 0.3864], ["Mg", 0.1041, 0.4117, 0.8009], ["Ta", 0.6335, 0.51, 0.8514], ["O", 0.5686, 0.9292, 0.2594], ["O", 0.2771, 0.2016, 0.5932], ["Mg", 0.2416, 0.1961, 0.8841], ["Ta", 0.2165, 0.6503, 0.7508], ["O", 0.2045, 0.5666, 0.9067], ["Mg", 0.0291, 0.852, 0.8335], ["O", 0.1561, 0.3402, 0.9709], ["Mg", 0.2552, 0.4038, 0.3875], ["O", 0.5602, 0.1323, 0.3959], ["O", 0.2289, 0.7611, 0.4694], ["O", 0.0624, 0.7456, 0.2869], ["Mg", 0.7473, 0.7429, 0.8373], ["Ta", 0.5339, 0.2943, 0.3311], ["O", 0.4144, 0.7064, 0.0625], ["Mg", 0.3588, 0.8715, 0.4543], ["O", 0.0262, 0.0919, 0.5981], ["O", 0.9888, 0.356, 0.6205], ["Ta", 0.284, 0.9271, 0.7589], ["O", 0.7565, 0.5941, 0.9362], ["O", 0.3267, 0.4168, 0.5581], ["O", 0.0086, 0.5361, 0.0749], ["O", 0.0556, 0.7761, 0.9959], ["Ta", 0.1885, 0.0081, 0.2583], ["O", 0.2856, 0.7877, 0.8695], ["O", 0.7213, 0.5134, 0.3987], ["O", 0.8643, 0.7414, 0.1793], ["Mg", 0.714, 0.1863, 0.9116], ["O", 0.5716, 0.6692, 0.8259], ["Ta", 0.6475, 0.966, 0.4086], ["Mg", 0.2778, 0.2593, 0.161], ["O", 0.1422, 0.1618, 0.2066], ["O", 0.3158, 0.0239, 0.3598], ["O", 0.851, 0.1978, 0.7921], ["Ta", 0.8348, 0.7764, 0.5913], ["O", 0.7425, 0.83, 0.993], ["O", 0.6853, 0.81, 0.6778], ["O", 0.3564, 0.0645, 0.829], ["O", 0.501, 0.1752, 0.6345], ["Ta", 0.1111, 0.2275, 0.5916]]}, "run_times": ["r²SCAN and HSE06 on the channel's crystal in our DFT code (4 atoms): 11 s on 16 vCPUs (Intel Xeon).", "melt, quench and vibrations of the glass with PET-MAD, 6 runs (117 atoms): 2,294 to 2,632 s each on 4 vCPUs (AMD EPYC).", "r²SCAN relaxation of the glass in our DFT code, 6 runs (117 atoms): 145 to 915 s each on 16 vCPUs (AMD EPYC, Intel Xeon).", "levels of the glass in our DFT code, once with HSE06 and twice with dielectric-dependent PBE0, 6 runs (117 atoms): 263 to 670 s each on 16 vCPUs (AMD EPYC, Intel Xeon).", "melt and quench of the insulator on the channel with PET-MAD, 10 runs (294 atoms): 1,460 to 2,778 s each on 16 vCPUs (AMD EPYC).", "r²SCAN relaxation of the stack in our DFT code, 10 runs (384 atoms): 321 to 833 s each on 16 vCPUs (AMD EPYC, Intel Xeon)."]}